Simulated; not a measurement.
{"formula": "Bi2MgHfO6", "space_group": "R3", "property": "Seebeck coefficient against doping and temperature", "of": {"carriers": "holes"}, "method": {"name": "Boltzmann equation at a constant relaxation time, on HSE06's bands with spin–orbit coupling, as our own script fitted them to its levels and r²SCAN's", "program": "The DFT code and BoltzTraP2 26.3.1", "known_error": "In our only tests with gaps over 1 eV in r²SCAN, on three oxides and TiCoSb, whose gaps reach 2.2 eV, it fell short of all 14 measured coefficients, typically by a third."}, "notes": ["BoltzTraP2 interpolated the bands from 388 k-points that symmetry leaves distinct, and misses further points near the edges by about 1 meV.", "Each mass is that of one parabolic band with as many holes and the same conductivity or Seebeck coefficient.", "The values without an axis are for grains of all orientations side by side.", "While one sign of carrier conducts, the coefficient depends on how the relaxation time changes with energy, and not on its length. The second set of values has scattering in proportion to the density of states, which in doped crystals missed measurements by more, nearly always falling short, and sometimes had the wrong sign.", "Doping only moves the Fermi level in the static crystal's bands, which is crude at 10²¹ per cm³. Phonon drag and polarons are left out, and whether the crystal can be so doped or so heated isn't calculated.", "The remaining notes are on the crystal's structure and ground state.", "With spin–orbit coupling a gap in r²SCAN is usually too narrow, so it needn't be nearer the real one than the gap without."], "caution": "Some of these results are doubtful; see the notes after them.", "structure": {"cell": {"a": 5.723, "c": 14.336}, "sites": [["Bi", "3a", 0, 0, 0], ["Bi", "3a", 0, 0, 0.4974], ["Mg", "3a", 0, 0, 0.7142], ["Hf", "3a", 0, 0, 0.2148], ["O", "9b", 0.0991, 0.3613, 0.7781], ["O", "9b", 0.1048, 0.7502, 0.2783]], "relaxed_in": "r²SCAN", "starting_structure": "a guess, made by putting other elements into a known structure and scaling its cell"}, "values": {"net_doping_per_cm3": [1e+18, 1e+19, 1e+20, 1e+21], "seebeck_coefficient_microvolt_per_K": {"300 K": [779, 581, 383, 193], "600 K": [840, 641, 443, 245], "900 K": [862, 663, 464, 265]}, "seebeck_coefficient_with_scattering_by_density_of_states_microvolt_per_K": {"300 K": [723, 525, 329, 154], "600 K": [829, 631, 433, 242], "900 K": [875, 677, 479, 283]}, "seebeck_coefficient_by_axis_microvolt_per_K": {"a": {"300 K": [784, 586, 388, 198], "600 K": [842, 643, 445, 246], "900 K": [860, 662, 463, 263]}, "c": {"300 K": [766, 568, 371, 180], "600 K": [834, 636, 438, 241], "900 K": [865, 667, 468, 270]}}, "conductivity_over_relaxation_time_1e18_per_ohm_m_s": {"300 K": [0.0084, 0.084, 0.84, 7.9], "600 K": [0.0067, 0.067, 0.67, 6.5], "900 K": [0.0057, 0.057, 0.57, 5.5]}, "conductivity_over_relaxation_time_by_axis_1e18_per_ohm_m_s": {"a": {"300 K": [0.009, 0.09, 0.89, 8.6], "600 K": [0.0074, 0.074, 0.74, 7.2], "900 K": [0.0063, 0.063, 0.63, 6.1]}, "c": {"300 K": [0.0073, 0.073, 0.73, 6.6], "600 K": [0.0054, 0.054, 0.54, 5.1], "900 K": [0.0045, 0.045, 0.45, 4.4]}}, "fermi_level_below_the_valence_band_top_eV": {"300 K": [-0.17, -0.11, -0.05, 0.02], "600 K": [-0.4, -0.28, -0.16, -0.03], "900 K": [-0.64, -0.46, -0.28, -0.09]}, "conductivity_mass_in_electron_masses": {"300 K": [3.3, 3.3, 3.4, 3.6], "600 K": [4.2, 4.2, 4.2, 4.3], "900 K": [4.9, 4.9, 5.0, 5.1]}, "seebeck_mass_in_electron_masses": {"300 K": [9.1, 9.1, 9.1, 9.0], "600 K": [7.3, 7.3, 7.3, 7.0], "900 K": [5.8, 5.8, 5.7, 5.5]}, "highest_power_factor_over_relaxation_time_1e10_W_per_m_K2_s": {"300 K": 29, "600 K": 39, "900 K": 39}, "doping_at_that_power_factor_per_cm3": {"300 K": 1e+21, "600 K": 1e+21, "900 K": 1e+21}, "seebeck_coefficient_at_that_power_factor_microvolt_per_K": {"300 K": 193, "600 K": 245, "900 K": 265}, "gap_of_these_bands_eV": 3.77}, "ground_state": {"method": "r²SCAN", "program": "dft", "energy_above_hull_meV_per_atom": 39, "magnetic_order": "none"}, "notes_on_the_results": {"notes": ["The bands are r²SCAN's, corrected by a fit to HSE06's own levels at 44 k-points. Near the edges the fit misses a point that is left out of it by about 5 meV, on average.", "The bands have a gap of 3.77 eV, against a gap of 3.08 eV in r²SCAN with spin–orbit coupling.", "Within 0.3 eV of their top, the valence bands have maxima at a point near k = (0.3, −0.27, 1.36) (6 valleys), at the zone-boundary point k = (0, 0, 1.5) (one valley, in one spin–orbit branch, 0.03 eV lower), at a point near k = (0.19, −0.05, 1.49) (one valley, in one spin–orbit branch, 0.09 eV lower) and at a point near k = (0.2, −0.07, 1.49) (one valley, in one spin–orbit branch, 0.10 eV lower). Here k is in the reciprocal axes of the conventional cell. Valleys with a barrier of under 15 meV between them count as one. Where the coupling parts the spins, a valley that is named for a point may lie beside it.", "The highest power factor is sought among the dopings of 10¹⁷ to 10²¹ per cm³ that give the coefficient the carriers' own sign, and leave the Fermi level within 0.5 eV of the gap. At 300, 600 and 900 K it is still rising at one of those limits.", "The remaining notes are on the crystal's structure and ground state.", "Without spin–orbit coupling, a wide gap in r²SCAN of an oxide of Bi is typically within about 10% of the measured edge of absorption."]}, "run_times": {"this_property": ["r²SCAN+SOC single point with band energies, 7 runs (10 atoms, 4×4×4 k-mesh): from 6 s (bands at 32 k-points) to 53 s (bands at 102 k-points) on 16 vCPUs, summing to 2.5 min.", "r²SCAN+SOC single point with band energies (10 atoms, 4×4×4 k-mesh, bands at 6 k-points): 34 s on 4 vCPUs (Intel Xeon).", "Gaussian-process model of a hybrid's correction to the bands, 3 runs: 2 s each on 4 vCPUs (AMD EPYC), summing to 6 s.", "HSE06+SOC single point with band energies, 2 runs (10 atoms, 3×3×3 k-mesh, light settings): 2.8 min (bands at 21 k-points) and 3.7 min (bands at 17 k-points) on 16 vCPUs (Intel Xeon).", "BoltzTraP2, band interpolation and Boltzmann transport (10 atoms, 12 bands, 388 irreducible k-points): 7 s on 4 vCPUs (AMD EPYC).", "BoltzTraP2, band interpolation and search for valleys (10 atoms, 12 bands, 388 irreducible k-points): 4 s on 4 vCPUs (AMD EPYC).", "Together these used 2.4 vCPU-hours."]}}